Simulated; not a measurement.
{"material": "amorphous SiO₂/largely crystalline HfO₂ with an oxide layer of 75% Al and 25% Ag", "family": "dipole layers between amorphous silica and largely crystalline hafnia", "design": {"dopant": "Al", "codopant": "Ag", "share": 25}, "added_cations_1e14_per_cm2": {"Ag": 1.81, "Al": 5.44}, "method": "Learned potentials made this structure. NEP89 quenched the two films, and PET-MAD relaxed them, and then, with every mass set to 25 u, melted the middle of the stack at 5000 K, held it at 3200 K for 4.5 ps, cooled it to 1400 K in 9 ps and then to 100 K, and relaxed it. r²SCAN in our DFT code at 500 eV (PAW, Γ point, dipole correction) then relaxed it for up to 12 steps, towards 0.12 eV/Å. Atoms tagged 0 stayed where the potentials put them, and those tagged 2 moved as one body. The undoped stacks' and crystalline oxides' values were calculated beforehand in our DFT code, with the same PAW files. A threshold shift is the vacuum step of a blank, which is the same stack with a layer of HfO₂, less this stack's.", "check_against_measurements": {"summary": "This method missed its check against measured shifts twice. At first, against the stack with no layer, only three of La, Al, Y, Mg and Sc had the right sign, where four were asked. The blank was brought in after that, and Ti, Ta, Sr and three lanthanides were tried, the last with Y standing in for them in the melt. Differences between layers were then 0.32 V off (root mean square), where 0.25 was allowed and predicting no change gives 0.44. Against the blank, ten of the 11 shifts were too negative, and two of the three measured as positive weren't reproduced. The most negative shift was about twice the largest reported for it, and for the four new elements with negative measured shifts, differences were no better than predicting none. So the check supports a large change's direction, and not its size. Most measured doses are unknown, and two values are inferred from abstracts. The other elements, and the gap, thickness and energy, are unchecked.", "properties": {"threshold shift": {"bar": "missed, with differences between layers 0.32 V off, where 0.25 was allowed and predicting no change gives 0.44, and two of three measured positive shifts not reproduced", "least_change_taken_as_resolved": "0.75 V"}}}, "limits": "There is no silicon channel, gate metal or fixed charge, and the layer was put at the interface by hand. The potentials have no explicit long-range electrostatics. PET-MAD's energies favour large dipoles more than r²SCAN's do, so it probably exaggerates differences between layers. The slab's free faces can set its gap. The melt's height is fixed by an assumed volume for each oxide, which the added thickness mostly repeats.", "zero_of_the_shifts": "The blank only adds HfO₂ to HfO₂, which should shift nothing, yet its vacuum step lies 0.26 ± 0.05 V from that of the stack with no layer, for an unknown cause. So the zero of these shifts is unsure by about that much, and those from the blank were mostly more negative than the measured ones.", "cells": 125, "threshold_shift_V": {"mean": -0.353, "standard_error": 0.078}, "added_thickness_angstrom": {"mean": 1.99, "standard_error": 0.024}, "slab_gap_r2SCAN_plus_HSE06_opening_eV": {"mean": 4.322, "standard_error": 0.045}, "energy_per_cation_from_crystalline_oxide_eV": {"mean": 0.341, "standard_error": 0.03}, "single_cells_shifts_V": [1.37, -1.06, 0.12, -1.47, -0.7, 1.63, -1.23, -1.79, -1.04, 0.83, -0.99, -0.27, -1.42, -0.84, -0.84, -0.92, -0.53, 0.76, -1.68, 0.24, -0.26, 0.19, 0.56, 1.05, -1.06, -0.45, -0.7, -0.33, -0.58, -0.99, -0.62, -0.36, -1.4, -0.98, -0.69, -0.23, -0.78, 0.11, 1.4, 0.9, 0.87, 0.42, -0.39, 0.98, 0.36, 0.23, -0.56, 0.1, -0.78, 0.1, -0.33, 0.2, -1.29, -0.13, 0.5, -0.28, -1.79, -0.59, -2.45, -0.32, -1.02, 0.46, -1.25, -0.6, 0.06, -0.44, 0.49, 0.9, 0.8, 0.88, 0.52, 0.75, -0.25, -0.92, 0.08, -0.03, 0.02, -0.69, -0.06, 0.16, 1.28, -1.89, -0.99, -0.53, 0.72, 0.18, -1.46, -0.62, 1.47, -1.3, -0.95, -0.17, 0.35, -0.34, -0.54, -0.13, -1.14, -1.57, -1.6, 1.39, -0.25, 0.95, -0.23, -1.39, -1.35, -2.26, -0.13, -1.51, -1.48, -1.15, -1.1, 0.51, -0.98, -0.04, -0.91, 0.44, -0.31, 1.08, -0.78, -1.9, -0.39, -0.43, -0.82, -1.2, -0.28], "report": "Means over 125 cells, each ± its standard error. Learned potentials melted, quenched and relaxed them, and r²SCAN relaxed their middles further.\nLeft out: 2 because the gap was under 0.2 eV; 1 because an atom of the melt reached an outer face.\nThreshold shift from the blank: −0.35 ± 0.08 V. Single cells scatter by 0.87 V, with quartiles of −0.99, −0.36 and +0.20 V.\nThat is a dipole of −0.13 ± 0.03 D for each added cation, counted positive where the hafnia's side is positive.\nFrom the stack with no layer, the shift would be −0.09 ± 0.08 V. The check against measurements didn't settle which zero is better.\nFormal ionic charges on the same atoms, with no electronic screening, would give −0.37 ± 0.27 V from the blank.\nIn 4 of the cells, HSE06 at fixed atoms moves the shift by −0.01 ± 0.01 V. That isn't included.\nNo measured shift was compared for Ag.\nMeasured with Al alone, in other stacks: +40 mV for each 10¹⁴/cm² (Suarez-Segovia et al., IEEE Electron Device Letters), and +0.12 V for 0.56 nm of its oxide (Zheng et al., IEEE Transactions on Electron Devices, 2022).\nAg: effective coordination number 3.5, with Ag–O bonds of 2.37 Å. Of its oxygens, 62% also bind Si and 42% Hf. Its depths have a standard deviation of 2.1 Å.\nAl: effective coordination number 4.1, with Al–O bonds of 1.78 Å. Of its oxygens, 38% also bind Si and 61% Hf. Its depths have a standard deviation of 1.8 Å.\nAgainst the stack with no layer, Si–O–Si bridges change by −1.6 ± 0.2 a cell, and oxygens on just one Si by +3.3 ± 0.3. Against the blank, whose HfO₂ itself opens about two bridges, they change by +0.4 ± 0.2 and −0.8 ± 0.3.\nThickness added to the stack with no layer: +1.99 ± 0.02 Å. The melt was held 1.94 Å taller, by an assumed 26.7 Å³ for each added cation with its oxygen, so this thickness mostly repeats an input.\nGap of the whole slab: 4.32 ± 0.04 eV, against 5.10 in the blank. It is r²SCAN's mean of 3.20 eV, plus the 1.12 eV that HSE06 adds in 4 of the cells.\nIn r²SCAN the highest filled state lies 53% on O, 43% on Ag, with 9% in the two unmelted outer layers. In r²SCAN the lowest empty state lies 46% on O, 24% on Ag, 23% on Hf, 6% on Si, with 30% in the two unmelted outer layers. A state's shares are as our DFT code divides it among the atoms, and another division would give other shares.\nEnergy to take in a cation from Ag₂O (space group 224, relaxed in r²SCAN in VASP) and Al₂O₃ (space group 167, relaxed in r²SCAN in VASP): +0.34 ± 0.03 eV. It includes what the fast quench leaves in the glass.\nr²SCAN's root mean square force on the melted atoms was 0.19 eV/Å before it relaxed them. The largest force left in a cell has a median of 0.09 eV/Å, and is at most 1.46.", "run_times": ["melt and quench of 2 cells with the learned potential PET-MAD, 64 runs (162 atoms): 2,179 to 6,500 s each on 4 vCPUs (AMD EPYC, Intel Xeon).", "r²SCAN relaxation in our DFT code, 127 runs (162 atoms): 92 to 948 s each on 16 vCPUs (AMD EPYC, Intel Xeon).", "HSE06 single point in our DFT code, 4 runs (162 atoms): 328 to 1,134 s each on 16 vCPUs (AMD EPYC, Intel Xeon)."]}